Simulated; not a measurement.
{"formula": "Li3TaO4", "space_group": "C2/c", "property": "surface energy and band edges", "of": {"face": "(1 1 0)", "termination": "Li2O2, with Li at 0.42 Å beneath it as cut"}, "method": {"name": "r²SCAN on a slab, with HSE06 for the band edges that are marked so", "program": "dft", "known_error": "In our tests on ten faces, ionisation energies were on average 0.4 eV off in HSE06 and 0.8 in r²SCAN, and up to 1.1 and 1.7 too low (MgO), and seven faces' affinities 0.3 and 0.4 eV off on average, and up to 0.9 and 1.2; the surface energy is untested."}, "notes": ["The band edges are the crystal's own, and leave out the face's states in the gap.", "The cut breaks 37.9 Li–O (2.03 to 2.44 Å) bonds per nm², for the two new faces together.", "The slab is bare and stoichiometric. A learned potential (PET-OMat) chose its cut and starting positions, from which r²SCAN relaxed it, with its middle held. A reconstruction may have been missed.", "The values leave out spin–orbit coupling.", "The remaining notes are on the crystal's structure and ground state.", "In a wide-gap oxide of Ti, V, Nb, Ta, Mo or W, the gap in r²SCAN is typically 0 to 15% below the measured edge of absorption, by our tests."], "caution": "Some of these results are doubtful; see the notes after them.", "structure": {"cell": {"a": 8.481, "b": 8.495, "c": 9.28, "beta": 117.08}, "sites": [["Li", "8f", 0.0411, 0.1021, 0.1251], ["Li", "8f", 0.1809, 0.3767, 0.3636], ["Li", "8f", 0.1868, 0.1186, 0.8863], ["Ta", "8f", 0.0796, 0.3583, 0.6248], ["O", "8f", 0.0578, 0.3905, 0.1126], ["O", "8f", 0.0605, 0.1373, 0.6178], ["O", "8f", 0.1657, 0.3761, 0.8625], ["O", "8f", 0.1956, 0.1249, 0.3678]], "relaxed_in": "r²SCAN", "starting_structure": "a measured one from the Crystallography Open Database", "slab": {"atoms": 96, "thickness_A": 16.9, "surface_cell": {"a": 6.0, "b": 9.28, "gamma": 108.8}}}, "values": {"surface_energy_J_per_m2": 0.95, "ionisation_energy_eV": 6.21, "electron_affinity_eV": 1.05, "ionisation_energy_hse06_eV": 6.97, "electron_affinity_hse06_eV": 0.73, "gap_at_face_eV": 4.69, "filled_surface_states_above_valence_top_eV": 0.33, "empty_surface_states_below_conduction_bottom_eV": 0.13, "tensile_surface_stress_averaged_over_directions_N_per_m": -0.8, "outer_atoms_move_out_from_slab_middle_A": {"O": 0.0, "Li": {"least": -0.53, "greatest": -0.32}}}, "ground_state": {"method": "r²SCAN", "program": "dft", "energy_above_hull_meV_per_atom": 0, "magnetic_order": "none"}, "notes_on_the_results": {"notes": ["Relaxing moves Li atoms by up to 1.4 Å, so the values are of a face that has rearranged, and may no longer end as it was cut."]}, "run_times": {"this_property": ["The learned potential PET-OMat, first guess at the structure, which DFT may not use (32 atoms): 11 s on 4 vCPUs (AMD EPYC).", "The learned potential PET-OMat, screening and relaxations of candidate slabs, 4 runs: from 1.9 min (at most 128 atoms, 1 face) to 10 min (at most 128 atoms, 14 faces) on 16 vCPUs (AMD EPYC), summing to 20 min.", "r²SCAN relaxation in a fixed cell, 6 runs (cell with vacuum): from 67 s (64 atoms, 6 k-points, 7 steps) to 3.9 min (160 atoms, 4 k-points, 3 steps) on 16 vCPUs, summing to 13 min.", "r²SCAN single point, 10 runs: from 7 s (32 atoms, 60 k-points) to 2.0 min (160 atoms, 9 k-points, cell with vacuum) on 16 vCPUs, summing to 7.0 min.", "r²SCAN single point, 2 runs (32 atoms): 17 s (48 k-points) and 19 s (54 k-points) on 4 vCPUs (AMD EPYC).", "r²SCAN single point with band energies, 3 runs (cell with vacuum): from 1.8 min (96 atoms, 16 k-points, bands at 20 k-points) to 7.8 min (160 atoms, 9 k-points, bands at 17 k-points) on 16 vCPUs, summing to 12 min.", "r²SCAN single point with band energies, 2 runs (32 atoms, bands at 1 k-point): 12 s (18 k-points) and 16 s (30 k-points) on 4 vCPUs (AMD EPYC).", "HSE06 single point with band energies (32 atoms, 18 k-points, bands at 3 k-points): 73 s on 16 vCPUs (AMD EPYC).", "HSE06 single point, 3 runs (4 k-points, cell with vacuum): from 5.8 min (64 atoms) to 16 min (96 atoms) on 16 vCPUs, summing to 31 min.", "Together these used 23 vCPU-hours.", "These runs were for 3 cuts of its faces together."]}}